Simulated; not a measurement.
{"title": "Electromigration: the electrons' wind on dissolved Cr as it jumps into a vacancy of Rh", "method": "Plane-wave PAW DFT, at 570 eV with a Fermi–Dirac smearing of 0.1 eV and no spin–orbit coupling, in a cell of 64 sites at the cold lattice. r²SCAN relaxed this named jump's ends, from shaken starts, and its path, by a nudged elastic band of five images, and searched its start and top for lower electronic states. Other routes through the crystal weren't searched here. On a spline through that band, and with no further relaxation, 17 images (half of them by symmetry) gave self-consistent Hamiltonians on 5×5×5 k-points, which the program projected on s, p and d orbitals on 2×2×2. The highest energy is that of a parabola through the top three. The wind is from our own script, and not from that program. It sets each Hamiltonian into the infinite crystal, solves for the scattered waves at the Fermi level (broadened by 0.06 eV) to all orders, fills them as a current would with one relaxation time for all, in both spins, and sums their work on the atom and its yielding neighbours. Between images it interpolates the Hamiltonians by a cubic, and takes more points of that wherever the force peaks. PBEsol and RPBE take the same path, scaled to each one's own volume of the crystal, and start from the same spin state. This is a jump in the bulk, whereas atoms in a thin line mostly move along its boundaries and faces.", "our tests": "From cells of 64 sites to ones of 108 or 125, r²SCAN's K changed by 1 to 11% for the own atoms of Al, Cu and Mo, by 9 µΩ·cm (over half of a value near zero) for Rh's, and by 40% for Ni in NiAl. From about 100 sites to twice as many, it changed by 7% for that jump and by 4% for one of Al in CuAl2. Twice as many images changed it by 2% or less for Mn in Cu and Nb in Al3Nb, by 3 and 12 µΩ·cm (17% and nearly all, of values near zero) for Ir in IrAl and Rh in RhSi, and by 6 to 48% for Co in Cu, Rh, Ir, W and Co2Si, whose electronic state seems to switch on the way. A band of 11 images changed it by at most 5% in five crooked jumps, and twice the broadening raised Mo's by 11%. On unrelaxed jumps in PBEsol, a rough second route through the program's own linear response gave the force at the top within about 15% in Cu and Al and 35% in Mo. The single relaxation time is untested, and matters most where electrons and holes nearly cancel.", "lab check": "This method missed its lab check. Against 14 firmly measured effective charges times resistivities, nearly all in noble or simple metals, the main method had the wrong sign in 1 (sodium, whose cold cell distorted), and erred by a factor of 1.7 on average, with a wrong sign counted as tenfold. Against 14 less certain ones it had the wrong sign in 4, and the factor was 3.3. In transition metals its sign was wrong in 3 of 4. Most measurements include the direct force, and laboratories differ severalfold. We found none for Ru, Mo, Rh, Ir, W or a compound.", "host": {"formula": "Rh", "structure": "fcc", "space group": "Fm-3m (225)", "a, b and c in r²SCAN, Å": [3.802, 3.802, 3.802]}, "jump": {"sites": "from the Rh site to another", "length, Å": 2.69, "in units of a, b and c": [0.0, 0.5, 0.5]}, "result": {"about": "K is the current's work over the whole jump, divided by the jump's length, the charge e and the current density. It's negative where the atom is pushed along the electrons' flow, towards the anode, and K over the metal's resistivity is the wind's part of this jump's effective charge Z*. The field's direct force isn't in it. An element's measured Z* combines all the jumps that carry it through the crystal, and a solute's also has the flow of vacancies around it.", "the wind's coefficient K, in µΩ·cm, for a current along the jump": {"r²SCAN": 11, "PBEsol": 30, "RPBE": 20}, "K with the Fermi level 0.05 eV lower and higher, in r²SCAN": [10, 11], "direction": "The direction is uncertain, as a value lies within 20 µΩ·cm of zero or changes sign with the Fermi level. K's real sign may be the opposite, since this method often had the wrong sign against the few, uncertain measurements in transition metals.", "the size of its mean force at 10 MA/cm², in r²SCAN, eV/µm": 0.011, "the highest energy over the start, with no current, eV": {"r²SCAN": 1.25, "PBEsol": 1.58, "RPBE": 1.25}, "rates": {"about": "The common logarithm of (kT/h) exp(−E/kT), per second, for this jump once the vacancy is there, with the highest energy as E. The prefactor is assumed, so it may be a power of ten or two off. In our tests, larger cells changed such barriers by up to 7%, or by up to about 2.5 powers of ten at 105 °C.", "105 °C": {"r²SCAN": -3.8, "PBEsol": -8.2, "RPBE": -3.8}, "400 °C": {"r²SCAN": 3.8, "PBEsol": 1.3, "RPBE": 3.8}}}, "along the path, in r²SCAN": {"the atom's progress along the jump at each image, Å": [0.03, 0.18, 0.33, 0.49, 0.66, 0.83, 1.0, 1.17, 1.34, 1.52, 1.69, 1.86, 2.03, 2.19, 2.35, 2.51, 2.66], "energy at each image, eV": [0.0, 0.06, 0.2, 0.41, 0.66, 0.92, 1.11, 1.21, 1.25, 1.21, 1.11, 0.92, 0.66, 0.41, 0.2, 0.06, 0.0], "K in each stretch between images, µΩ·cm": [20, 24, 25, 19, 14, 10, -5, -17, -17, -5, 10, 14, 19, 25, 24, 20], "its nearest atoms in r²SCAN, Å": {"at the start": ["6 Rh at 2.65", "4 Rh at 2.68", "1 Rh at 2.70"], "at the top": ["4 Rh at 2.45", "4 Rh at 2.92"]}, "its moment at each image, μB": [2.6, 2.7, 2.8, 2.8, 2.9, 2.9, 3.0, 3.0, 3.0, 3.0, 3.0, 2.9, 2.9, 2.8, 2.8, 2.7, 2.6], "the whole defect's resistivity, µΩ·cm per at.%": {"by our script, with Ziman's formula, along the jump": {"at the start": 3.98, "at the middle image": 5.11}, "at the start, as a mean over directions": {"by that formula": 4.33, "by the program's own solver, in r²SCAN": 4.39}}}, "series": ["The electrons' wind on dissolved Cr in conductors for wiring", "The electrons' wind on atoms that jump 2.69 Å into a vacancy of Rh"], "structures, in r²SCAN": {"crystal": {"primitive vectors, Å": [[0.0, 1.9011, 1.9011], [1.9011, 0.0, 1.9011], [1.9011, 1.9011, 0.0]], "atoms, Å": ["Rh 0 0 0"], "supercell, in primitive vectors": [[4, 0, 0], [0, 4, 0], [0, 0, 4]]}, "the jump's two sites, Å": [[0.0, 0.0, 0.0], [0.0, 1.9011, 1.9011]], "the atom and its nearest at the start, from its first site": ["Cr 0 0.02 0.02", "Rh 1.88 1.887 0.02", "Rh 1.879 0.02 1.887", "Rh -1.879 0.021 1.887", "Rh -1.879 1.888 0.021", "Rh 0 -1.864 1.888", "Rh 0 1.888 -1.864", "Rh -1.885 -1.882 0", "Rh -1.885 0 -1.882", "Rh 1.885 0 -1.883", "Rh 1.885 -1.883 0", "Rh 0 -1.892 -1.891", "Rh 0 0.019 3.779", "Rh 0 3.779 0.019", "Rh -3.794 0.001 0.001", "Rh 3.795 0.001 0.001", "Rh 0 -3.795 0", "Rh 0 -0.001 -3.795"], "the atom and its nearest at the top, from its first site": ["Cr 0 0.95 0.95", "Rh 2.031 1.914 -0.013", "Rh 2.031 -0.014 1.914", "Rh -2.031 -0.013 1.914", "Rh -2.031 1.915 -0.013", "Rh 0 1.86 -1.822", "Rh 0 0.041 3.723", "Rh 0 -1.823 1.86", "Rh 0 3.724 0.041", "Rh -1.887 -1.866 -0.003", "Rh -1.887 -0.003 -1.866", "Rh 1.887 3.768 1.904", "Rh 1.887 1.904 3.767", "Rh -1.888 1.905 3.768", "Rh -1.888 3.768 1.904", "Rh 1.888 -0.004 -1.867", "Rh 1.888 -1.867 -0.003", "Rh 0 3.774 3.774", "Rh 0 -1.873 -1.873"]}, "run_times": ["r²SCAN relaxation of the perfect crystal (1 atoms): 4 s on 8 vCPUs (AMD EPYC).", "r²SCAN relaxations and nudged elastic band in the DFT code (63 atoms): 4,237 s on 16 vCPUs (AMD EPYC).", "r²SCAN single points along a jump, with their models in local orbitals, in the DFT code (63 atoms): 3,445 s on 16 vCPUs (AMD EPYC).", "PBEsol stresses of the perfect crystal, for its volume, in the DFT code (1 atoms): 6 s on 8 vCPUs (AMD EPYC).", "PBEsol single points along a jump, with their models in local orbitals, in the DFT code (63 atoms): 4,154 s on 16 vCPUs (Intel Xeon).", "RPBE stresses of the perfect crystal, for its volume, in the DFT code (1 atoms): 6 s on 8 vCPUs (AMD EPYC).", "RPBE single points along a jump, with their models in local orbitals, in the DFT code (63 atoms): 2,845 s on 16 vCPUs (Intel Xeon).", "r²SCAN residual resistivity in the DFT code (63 atoms): 806 s on 16 vCPUs (Intel Xeon 6975P-C)."]}